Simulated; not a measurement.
{"formula": "NbPd2", "space_group": "Immm", "property": "core-level shift in X-ray photoemission", "of": {"line": "Pd 3d", "reference": "palladium, in space group 225"}, "method": {"name": "r²SCAN without spin–orbit coupling, with a core electron lifted to the Fermi level on one atom in a supercell of 27 atoms, and the valence electrons relaxed (ΔSCF). Our own script subtracts the reference crystal's result", "program": "VASP 6.6.1", "known_error": "In our tests on 43 lines of metals it missed the measured shifts by 0.3 eV on average, and Pd's and Pt's in intermetallics were about 0.6 too high."}, "notes": ["A positive shift is a higher binding energy than the reference's. The initial-state part is from the level's depth in the ground state, and the screening part is positive where the hole is screened less well than in the reference. Satellites, vibrations and surfaces are left out.", "The level's depth is from the crystal's own cell, and the screening part from two runs of the supercell with the same settings, with the hole and without. There the hole's atom is a species of its own, and the others may have softer PAW files.", "The reference was calculated at its measured structure."], "structure": {"cell": {"a": 2.827, "b": 3.93, "c": 8.41}, "sites": [["Nb", "2a", 0, 0, 0], ["Pd", "4i", 0, 0, 0.3336]], "relaxed_in": "r²SCAN", "starting_structure": "a calculated one from the Materials Project"}, "values": {"binding_energy_from_the_fermi_level_eV": 336.38, "binding_energy_shift_eV": 1.3, "initial_state_part_eV": 0.8, "screening_part_eV": 0.5, "counted_from": "the Fermi level", "reference_counted_from": "the Fermi level"}, "ground_state": {"method": "r²SCAN", "program": "our DFT code", "energy_above_hull_meV_per_atom": 0, "magnetic_order": "none"}, "run_times": {"this_property": ["VASP, r²SCAN ground state with its core levels, 2 runs: 15 s (1 atom, 24×24×24 k-mesh) and 3.6 min (3 atoms, 4,608 k-points) on 16 vCPUs (AMD EPYC).", "VASP, r²SCAN ΔSCF core-level binding energy from a ground state and a core-hole run, 2 runs (27 atoms, 4×4×4 k-mesh): 4.9 to 9.7 min each on 16 vCPUs (AMD EPYC).", "Together these used 4.9 vCPU-hours.", "Its runs, timed or not, include those on its reference."]}}